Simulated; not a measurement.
{"material": "amorphous Ta₁O₁.₈₂N₀.₄₅ on InP", "family": "amorphous insulators on silicon, germanium and other cubic channels", "design": {"channel": "InP", "host": "Ta", "guest": null, "share": 0.3, "nitrogen": 0.2}, "what": "one periodic stack of amorphous Ta₁O₁.₈₂N₀.₄₅ and InP(001), with two interfaces", "formula": "In48Ta42N22O84P40", "method": "A stack is periodic, with two abrupt interfaces on InP(001), and has no native oxide, interlayer, hydrogen or fixed charge. Both of the channel's faces end in In. The insulator has just enough extra anions to take the electrons of the faces' cut bonds. The insulator was melted and quenched between the faces by the learned potential PET-MAD, with every mass set to 25 u, under restraints that keep the channel whole, its back bonds free of anions, the anions apart and the film unpolarised. Then r²SCAN relaxed it for up to about eight steps at one k-point, with the channel's inner planes held, and lined up the two sides by the potentials at their atoms. The insulator's edges are medians over 6 cells of the glass alone, which PET-MAD quenched and r²SCAN relaxed. They are from PBE0 with 1/ε∞ of exact exchange, in one snapshot of PET-MAD's zero-point and 300 K vibrations. The channel's edges are HSE06's at r²SCAN's lattice, with the valence edge raised as spin–orbit coupling raises r²SCAN's. The code is our DFT code, but for the channel's lattice and spin–orbit shift and the glass's ε∞, which are VASP's.", "check_against_measurements": {"summary": "This method failed its check, against internal photoemission from one group on 12 channels and photoemission from seven groups on silicon. Between channels, a change in the insulator's conduction edge over the channel's valence edge was 0.68 eV off (root mean square), where 0.5 was allowed and predicting no change gives 0.70. A change of insulator was 0.69 eV off for electrons, against 0.64, and 0.87 for holes, against 0.92. Without silica, both were about twice as far off as predicting no change. Against internal photoemission, the conduction edges of insulators other than silica lay 0.5 eV too low on silicon, on average, and 0.5 eV too high on germanium. Barriers for holes were 0.7 eV too high on average, and Al₂O₃'s and HfO₂'s on silicon 0.9 to 2.3 eV too high. Nine of the alloy channels weren't compared, SiGe among them. The channel's gap, which the barrier for electrons subtracts, is unchecked, as are the density, the permittivity and the bonds.", "properties": {}}, "caveats": ["The potential feels no long-range field, and it sets where the ions near the interface end up, and so the interface's dipole. Melting eight pairs again in r²SCAN moved their mean barriers by up to 0.7 eV, and the standard errors leave that out.", "A stack has a gap if r²SCAN gives it over 0.3 eV at its one k-point. The others are averaged in, and the mean is unsound if they are the majority.", "By our own rule, a cell is partly crystallised if its cations' strongest Bragg peak is over half a perfect crystal's. Glassy ones have 0.15 to 0.4 of it, and some lie between.", "The hybrid's gaps of these glasses can miss those of real films by about 2 eV either way. Silica's is 9.9 eV against a measured 8.9 (Afanas'ev and Stesmans, 2000)."], "this_stack": {"electron_barrier_ev": 1.442, "hole_barrier_ev": 1.406, "r2scan_gap_at_one_k_point_ev": 1.584}, "mean_of_all_stacks": {"electron_barrier_ev": 1.53, "hole_barrier_ev": 1.316, "percent_with_a_gap": 100.0}, "partly_crystallised": false, "strongest_bragg_peak_of_the_cations": 0.174, "mean_atom_of_the_channel_faces": {"bonds_to_insulator_anions": 2.375, "bonds_to_insulator_cations": 0.188, "bonds_along_the_face": 0.0, "share_with_under_four_bonds": 0.0}, "largest_force_left_ev_angstrom": 0.085, "quench_ps": 13.8, "structure_from_learned_potential": {"lattice_angstrom": [[11.81, 0.0, 0.0], [0.0, 11.81, 0.0], [0.0, 0.0, 32.284]], "sites_fractional": [["In", 0.0217, 0.993, 0.443], ["In", 0.2481, 0.2397, 0.4636], ["In", 0.0116, 0.5313, 0.4425], ["In", 0.2813, 0.7121, 0.4694], ["In", 0.5006, 0.9908, 0.457], ["In", 0.7855, 0.2881, 0.4507], ["In", 0.55, 0.5173, 0.4527], ["In", 0.7873, 0.7779, 0.4686], ["P", 0.1351, 0.3753, 0.4144], ["P", 0.3783, 0.1315, 0.4131], ["P", 0.1583, 0.8634, 0.4083], ["P", 0.3911, 0.6182, 0.4115], ["P", 0.6404, 0.3781, 0.4053], ["P", 0.8866, 0.1332, 0.4117], ["P", 0.639, 0.8761, 0.4145], ["P", 0.8724, 0.6528, 0.4063], ["In", 0.0082, 0.2569, 0.3647], ["In", 0.2568, 0.0067, 0.3649], ["In", 0.0135, 0.7635, 0.364], ["In", 0.2574, 0.503, 0.3659], ["In", 0.5017, 0.2521, 0.3657], ["In", 0.7526, 0.0044, 0.3665], ["In", 0.5069, 0.7568, 0.367], ["In", 0.7611, 0.5131, 0.3632], ["P", 0.125, 0.125, 0.3201], ["P", 0.375, 0.375, 0.3201], ["P", 0.125, 0.625, 0.3201], ["P", 0.375, 0.875, 0.3201], ["P", 0.625, 0.125, 0.3201], ["P", 0.875, 0.375, 0.3201], ["P", 0.625, 0.625, 0.3201], ["P", 0.875, 0.875, 0.3201], ["In", 0.0, 0.0, 0.2744], ["In", 0.25, 0.25, 0.2744], ["In", 0.0, 0.5, 0.2744], ["In", 0.25, 0.75, 0.2744], ["In", 0.5, 0.0, 0.2744], ["In", 0.75, 0.25, 0.2744], ["In", 0.5, 0.5, 0.2744], ["In", 0.75, 0.75, 0.2744], ["P", 0.125, 0.375, 0.2286], ["P", 0.375, 0.125, 0.2286], ["P", 0.125, 0.875, 0.2286], ["P", 0.375, 0.625, 0.2286], ["P", 0.625, 0.375, 0.2286], ["P", 0.875, 0.125, 0.2286], ["P", 0.625, 0.875, 0.2286], ["P", 0.875, 0.625, 0.2286], ["In", 0.0, 0.25, 0.1829], ["In", 0.25, 0.0, 0.1829], ["In", 0.0, 0.75, 0.1829], ["In", 0.25, 0.5, 0.1829], ["In", 0.5, 0.25, 0.1829], ["In", 0.75, 0.0, 0.1829], ["In", 0.5, 0.75, 0.1829], ["In", 0.75, 0.5, 0.1829], ["P", 0.125, 0.125, 0.1372], ["P", 0.375, 0.375, 0.1372], ["P", 0.125, 0.625, 0.1372], ["P", 0.375, 0.875, 0.1372], ["P", 0.625, 0.125, 0.1372], ["P", 0.875, 0.375, 0.1372], ["P", 0.625, 0.625, 0.1372], ["P", 0.875, 0.875, 0.1372], ["In", 0.9967, 0.002, 0.092], ["In", 0.2432, 0.2535, 0.0915], ["In", 0.0018, 0.5, 0.094], ["In", 0.252, 0.7503, 0.0868], ["In", 0.4958, 0.003, 0.0895], ["In", 0.7465, 0.2491, 0.0911], ["In", 0.4915, 0.5071, 0.0922], ["In", 0.745, 0.7553, 0.0901], ["P", 0.1049, 0.3675, 0.0466], ["P", 0.3618, 0.1264, 0.0447], ["P", 0.1258, 0.8935, 0.0438], ["P", 0.3629, 0.6066, 0.0403], ["P", 0.6176, 0.3799, 0.0476], ["P", 0.8544, 0.1066, 0.0449], ["P", 0.612, 0.8716, 0.042], ["P", 0.882, 0.6267, 0.05], ["In", 0.9829, 0.2257, 0.0033], ["In", 0.2211, 0.0363, 0.9916], ["In", 0.0014, 0.757, 0.0042], ["In", 0.2149, 0.4784, 0.9922], ["In", 0.4618, 0.2838, 0.0066], ["In", 0.7392, 0.9793, 0.9914], ["In", 0.5021, 0.7275, 0.9956], ["In", 0.7475, 0.5086, 0.0077], ["N", 0.9476, 0.871, 0.4811], ["Ta", 0.7365, 0.9393, 0.5728], ["Ta", 0.0977, 0.7783, 0.6209], ["O", 0.2303, 0.2842, 0.8958], ["Ta", 0.235, 0.9911, 0.5192], ["O", 0.1996, 0.8361, 0.5092], ["N", 0.1379, 0.1849, 0.9709], ["O", 0.1734, 0.329, 0.8012], ["O", 0.0002, 0.6242, 0.8706], ["O", 0.2834, 0.0037, 0.8505], ["O", 0.3572, 0.8039, 0.7181], ["O", 0.7673, 0.6943, 0.6982], ["O", 0.5582, 0.8334, 0.859], ["O", 0.5391, 0.422, 0.709], ["Ta", 0.816, 0.4759, 0.7981], ["O", 0.4747, 0.4223, 0.4997], ["O", 0.0206, 0.9445, 0.842], ["O", 0.8273, 0.2649, 0.7015], ["Ta", 0.3572, 0.4452, 0.5351], ["O", 0.5909, 0.117, 0.4875], ["O", 0.4302, 0.9933, 0.6258], ["O", 0.7549, 0.4326, 0.9504], ["Ta", 0.5719, 0.7346, 0.5174], ["O", 0.8496, 0.8366, 0.9749], ["O", 0.7425, 0.8099, 0.6134], ["O", 0.1546, 0.0814, 0.4803], ["O", 0.6798, 0.6137, 0.8979], ["O", 0.831, 0.0798, 0.8527], ["Ta", 0.0563, 0.5851, 0.9251], ["O", 0.8823, 0.8865, 0.7232], ["Ta", 0.0128, 0.2679, 0.8032], ["O", 0.8612, 0.8467, 0.8049], ["O", 0.9772, 0.8279, 0.6532], ["O", 0.8418, 0.7865, 0.8883], ["N", 0.6137, 0.0383, 0.5792], ["O", 0.3274, 0.7872, 0.8761], ["O", 0.3349, 0.4641, 0.8625], ["Ta", 0.9815, 0.2576, 0.6866], ["Ta", 0.5478, 0.7048, 0.8925], ["Ta", 0.4665, 0.6246, 0.6203], ["O", 0.0944, 0.8137, 0.8944], ["O", 0.381, 0.0101, 0.5054], ["Ta", 0.6873, 0.356, 0.5971], ["O", 0.4502, 0.2347, 0.8862], ["Ta", 0.2052, 0.3777, 0.7481], ["Ta", 0.8094, 0.1601, 0.9052], ["N", 0.8768, 0.0037, 0.6086], ["Ta", 0.9748, 0.7833, 0.8547], ["O", 0.7975, 0.6332, 0.791], ["O", 0.687, 0.3794, 0.6542], ["N", 0.8047, 0.0665, 0.5333], ["N", 0.0898, 0.4334, 0.9396], ["N", 0.3372, 0.2108, 0.6162], ["Ta", 0.6763, 0.4212, 0.9021], ["N", 0.0602, 0.2951, 0.7335], ["Ta", 0.6424, 0.0578, 0.7207], ["Ta", 0.8119, 0.761, 0.7523], ["O", 0.6598, 0.8092, 0.7571], ["N", 0.6881, 0.8453, 0.5248], ["O", 0.7303, 0.2975, 0.5103], ["O", 0.2147, 0.0646, 0.5687], ["O", 0.0614, 0.7486, 0.806], ["O", 0.2305, 0.8457, 0.6406], ["Ta", 0.0833, 0.2608, 0.9223], ["Ta", 0.3126, 0.622, 0.8526], ["O", 0.632, 0.8061, 0.9327], ["O", 0.2809, 0.0352, 0.6861], ["Ta", 0.0156, 0.4901, 0.6081], ["Ta", 0.502, 0.1332, 0.6141], ["O", 0.6147, 0.2144, 0.737], ["O", 0.9827, 0.4954, 0.7992], ["O", 0.7391, 0.4514, 0.8462], ["N", 0.9182, 0.2352, 0.9395], ["Ta", 0.1948, 0.2408, 0.5767], ["O", 0.5247, 0.1835, 0.9614], ["O", 0.4448, 0.7737, 0.6406], ["O", 0.8714, 0.4428, 0.4721], ["O", 0.5428, 0.0668, 0.8478], ["N", 0.5149, 0.9541, 0.712], ["O", 0.9049, 0.6233, 0.947], ["O", 0.2913, 0.2915, 0.7075], ["O", 0.8667, 0.3176, 0.7911], ["Ta", 0.4444, 0.9502, 0.8555], ["Ta", 0.0689, 0.6131, 0.7755], ["O", 0.4319, 0.6767, 0.9328], ["O", 0.9841, 0.392, 0.6538], ["O", 0.2926, 0.5684, 0.5113], ["N", 0.6631, 0.6153, 0.4909], ["Ta", 0.5579, 0.1226, 0.9108], ["O", 0.8698, 0.5774, 0.6242], ["O", 0.9419, 0.4706, 0.5556], ["O", 0.977, 0.0883, 0.686], ["O", 0.146, 0.5203, 0.7341], ["N", 0.6848, 0.2568, 0.8931], ["O", 0.1021, 0.6583, 0.4755], ["O", 0.7114, 0.4862, 0.5636], ["N", 0.8079, 0.2539, 0.5913], ["N", 0.6135, 0.5943, 0.6346], ["Ta", 0.3727, 0.8965, 0.6695], ["O", 0.674, 0.6514, 0.9824], ["O", 0.3532, 0.379, 0.9646], ["O", 0.0879, 0.1029, 0.8952], ["N", 0.2681, 0.2979, 0.5268], ["O", 0.0527, 0.8248, 0.5678], ["Ta", 0.4947, 0.8276, 0.7507], ["O", 0.1176, 0.2078, 0.6453], ["Ta", 0.8932, 0.9652, 0.6707], ["O", 0.5245, 0.4387, 0.9105], ["O", 0.9643, 0.6732, 0.7396], ["O", 0.5042, 0.6575, 0.7457], ["Ta", 0.663, 0.1648, 0.5341], ["O", 0.4317, 0.891, 0.7967], ["Ta", 0.1494, 0.972, 0.879], ["O", 0.4731, 0.6312, 0.8459], ["O", 0.3489, 0.4576, 0.7584], ["O", 0.5695, 0.1599, 0.6629], ["Ta", 0.3685, 0.3568, 0.9042], ["O", 0.4592, 0.9914, 0.9138], ["O", 0.1414, 0.3876, 0.5922], ["Ta", 0.2617, 0.1814, 0.667], ["O", 0.741, 0.0143, 0.6776], ["O", 0.217, 0.9356, 0.9348], ["Ta", 0.8178, 0.522, 0.5205], ["N", 0.567, 0.2613, 0.5758], ["O", 0.229, 0.6174, 0.8047], ["Ta", 0.7737, 0.7282, 0.9393], ["Ta", 0.6812, 0.3383, 0.7111], ["N", 0.7125, 0.0579, 0.9337], ["O", 0.0454, 0.1949, 0.5583], ["O", 0.4954, 0.6896, 0.5648], ["Ta", 0.9017, 0.133, 0.5741], ["N", 0.1043, 0.621, 0.6162], ["N", 0.7406, 0.0356, 0.7672], ["O", 0.3779, 0.5674, 0.6691], ["O", 0.4568, 0.7913, 0.4828], ["Ta", 0.0209, 0.7613, 0.5126], ["O", 0.0087, 0.2796, 0.8594], ["O", 0.7328, 0.4482, 0.7485], ["Ta", 0.7529, 0.6701, 0.6419], ["N", 0.8887, 0.6657, 0.5176], ["O", 0.2177, 0.6188, 0.9011], ["O", 0.3457, 0.8192, 0.9807], ["N", 0.1363, 0.683, 0.967], ["Ta", 0.8657, 0.0124, 0.8028], ["Ta", 0.2633, 0.7702, 0.936], ["O", 0.4063, 0.493, 0.5877], ["O", 0.9878, 0.1156, 0.7881], ["Ta", 0.4386, 0.5342, 0.7209]]}, "structure_after_r2scan": {"lattice_angstrom": [[11.81, 0.0, 0.0], [0.0, 11.81, 0.0], [0.0, 0.0, 32.284]], "sites_fractional": [["In", 0.0181, 0.9833, 0.445], ["In", 0.2447, 0.2326, 0.4649], ["In", 0.0083, 0.5219, 0.444], ["In", 0.2795, 0.6893, 0.4745], ["In", 0.5009, 0.9999, 0.4518], ["In", 0.7829, 0.2789, 0.4549], ["In", 0.5465, 0.5073, 0.4548], ["In", 0.7875, 0.7692, 0.4702], ["P", 0.1327, 0.3685, 0.4154], ["P", 0.373, 0.1331, 0.4115], ["P", 0.1568, 0.8576, 0.4094], ["P", 0.3883, 0.6098, 0.4132], ["P", 0.6415, 0.3706, 0.4075], ["P", 0.8836, 0.1261, 0.4137], ["P", 0.6355, 0.8683, 0.416], ["P", 0.8714, 0.6476, 0.4078], ["In", 0.0036, 0.2517, 0.3656], ["In", 0.2514, 0.0017, 0.3651], ["In", 0.011, 0.7608, 0.3646], ["In", 0.2539, 0.4984, 0.3664], ["In", 0.5014, 0.252, 0.3653], ["In", 0.7484, 0.9993, 0.3671], ["In", 0.5021, 0.7516, 0.3678], ["In", 0.7573, 0.5089, 0.3642], ["P", 0.125, 0.125, 0.3201], ["P", 0.375, 0.375, 0.3201], ["P", 0.125, 0.625, 0.3201], ["P", 0.375, 0.875, 0.3201], ["P", 0.625, 0.125, 0.3201], ["P", 0.875, 0.375, 0.3201], ["P", 0.625, 0.625, 0.3201], ["P", 0.875, 0.875, 0.3201], ["In", 0.0, 0.0, 0.2744], ["In", 0.25, 0.25, 0.2744], ["In", 0.0, 0.5, 0.2744], ["In", 0.25, 0.75, 0.2744], ["In", 0.5, 0.0, 0.2744], ["In", 0.75, 0.25, 0.2744], ["In", 0.5, 0.5, 0.2744], ["In", 0.75, 0.75, 0.2744], ["P", 0.125, 0.375, 0.2286], ["P", 0.375, 0.125, 0.2286], ["P", 0.125, 0.875, 0.2286], ["P", 0.375, 0.625, 0.2286], ["P", 0.625, 0.375, 0.2286], ["P", 0.875, 0.125, 0.2286], ["P", 0.625, 0.875, 0.2286], ["P", 0.875, 0.625, 0.2286], ["In", 0.0, 0.25, 0.1829], ["In", 0.25, 0.0, 0.1829], ["In", 0.0, 0.75, 0.1829], ["In", 0.25, 0.5, 0.1829], ["In", 0.5, 0.25, 0.1829], ["In", 0.75, 0.0, 0.1829], ["In", 0.5, 0.75, 0.1829], ["In", 0.75, 0.5, 0.1829], ["P", 0.125, 0.125, 0.1372], ["P", 0.375, 0.375, 0.1372], ["P", 0.125, 0.625, 0.1372], ["P", 0.375, 0.875, 0.1372], ["P", 0.625, 0.125, 0.1372], ["P", 0.875, 0.375, 0.1372], ["P", 0.625, 0.625, 0.1372], ["P", 0.875, 0.875, 0.1372], ["In", 0.9985, 0.9993, 0.0906], ["In", 0.241, 0.2541, 0.0906], ["In", 0.0054, 0.4963, 0.0946], ["In", 0.2525, 0.7507, 0.0877], ["In", 0.4919, 0.0079, 0.0901], ["In", 0.7476, 0.2473, 0.0913], ["In", 0.4978, 0.5019, 0.0937], ["In", 0.7447, 0.7564, 0.0907], ["P", 0.1091, 0.373, 0.044], ["P", 0.3547, 0.1228, 0.0438], ["P", 0.1221, 0.8825, 0.0417], ["P", 0.3779, 0.6141, 0.0446], ["P", 0.6154, 0.3725, 0.0481], ["P", 0.8596, 0.1125, 0.0442], ["P", 0.6166, 0.8825, 0.045], ["P", 0.8798, 0.6216, 0.0532], ["In", 0.9846, 0.2322, 1.0], ["In", 0.213, 0.0281, 0.9903], ["In", 0.9994, 0.7365, 0.0033], ["In", 0.2309, 0.5034, 0.9996], ["In", 0.4543, 0.2833, 0.0069], ["In", 0.7418, 0.9883, 0.9928], ["In", 0.5166, 0.7361, 0.9999], ["In", 0.7521, 0.4976, 0.0101], ["N", 0.9457, 0.8629, 0.4851], ["Ta", 0.7353, 0.9215, 0.5728], ["Ta", 0.0915, 0.7622, 0.6237], ["O", 0.2323, 0.292, 0.8979], ["Ta", 0.2407, 0.9754, 0.5166], ["O", 0.1972, 0.8207, 0.5117], ["N", 0.1384, 0.1789, 0.9706], ["O", 0.1766, 0.306, 0.8008], ["O", 0.9588, 0.6099, 0.8749], ["O", 0.2888, 0.9979, 0.8512], ["O", 0.3513, 0.799, 0.7228], ["O", 0.7799, 0.6908, 0.6988], ["O", 0.5518, 0.8334, 0.8673], ["O", 0.5616, 0.4282, 0.7194], ["Ta", 0.8376, 0.4673, 0.8013], ["O", 0.472, 0.412, 0.5024], ["O", 0.0297, 0.9222, 0.8453], ["O", 0.8333, 0.2482, 0.7037], ["Ta", 0.357, 0.4288, 0.539], ["O", 0.5921, 0.1178, 0.4857], ["O", 0.4291, 0.9699, 0.6266], ["O", 0.7618, 0.4263, 0.9517], ["Ta", 0.574, 0.7137, 0.5213], ["O", 0.8344, 0.8354, 0.9792], ["O", 0.7422, 0.7899, 0.6123], ["O", 0.1573, 0.0704, 0.4803], ["O", 0.6799, 0.6097, 0.9003], ["O", 0.8291, 0.0653, 0.8482], ["Ta", 0.0462, 0.566, 0.9225], ["O", 0.884, 0.8896, 0.7309], ["Ta", 0.0256, 0.2323, 0.8008], ["O", 0.8555, 0.834, 0.8084], ["O", 0.9686, 0.8045, 0.6572], ["O", 0.8225, 0.7908, 0.8936], ["N", 0.6099, 0.0195, 0.5779], ["O", 0.2867, 0.7864, 0.875], ["O", 0.3424, 0.4671, 0.861], ["Ta", 0.9855, 0.2393, 0.6857], ["Ta", 0.5428, 0.6932, 0.8933], ["Ta", 0.4713, 0.603, 0.6254], ["O", 0.0691, 0.7946, 0.9043], ["O", 0.3872, 0.9872, 0.5015], ["Ta", 0.6938, 0.3351, 0.5996], ["O", 0.4492, 0.2383, 0.8933], ["Ta", 0.2113, 0.361, 0.7482], ["Ta", 0.8079, 0.146, 0.9014], ["N", 0.8755, 0.9827, 0.6104], ["Ta", 0.9591, 0.7735, 0.861], ["O", 0.8065, 0.6224, 0.7911], ["O", 0.6784, 0.3561, 0.6565], ["N", 0.8035, 0.0523, 0.5354], ["N", 0.0564, 0.4127, 0.932], ["N", 0.338, 0.1919, 0.6171], ["Ta", 0.6841, 0.4158, 0.9031], ["N", 0.0708, 0.2671, 0.7325], ["Ta", 0.6338, 0.0476, 0.7176], ["Ta", 0.8157, 0.7494, 0.7538], ["O", 0.6612, 0.7912, 0.7583], ["N", 0.6896, 0.8304, 0.525], ["O", 0.7396, 0.2825, 0.5169], ["O", 0.2266, 0.0474, 0.5664], ["O", 0.0561, 0.7178, 0.8175], ["O", 0.2228, 0.8303, 0.6445], ["Ta", 0.0855, 0.2428, 0.9182], ["Ta", 0.3105, 0.6239, 0.8516], ["O", 0.6041, 0.7835, 0.9414], ["O", 0.2828, 0.023, 0.6876], ["Ta", 0.0188, 0.473, 0.609], ["Ta", 0.4977, 0.11, 0.6138], ["O", 0.6133, 0.2076, 0.7354], ["O", 0.9994, 0.4974, 0.7995], ["O", 0.7599, 0.4448, 0.8499], ["N", 0.9189, 0.21, 0.9364], ["Ta", 0.1956, 0.2215, 0.5775], ["O", 0.5358, 0.179, 0.9671], ["O", 0.4376, 0.7502, 0.6455], ["O", 0.8699, 0.4338, 0.4748], ["O", 0.5451, 0.0733, 0.8502], ["N", 0.5141, 0.937, 0.7116], ["O", 0.9035, 0.6305, 0.954], ["O", 0.3007, 0.2799, 0.7069], ["O", 0.8911, 0.3085, 0.7958], ["Ta", 0.448, 0.9567, 0.857], ["Ta", 0.0828, 0.614, 0.7752], ["O", 0.4026, 0.6533, 0.9199], ["O", 0.9915, 0.3781, 0.6562], ["O", 0.2849, 0.5507, 0.5177], ["N", 0.6645, 0.5941, 0.495], ["Ta", 0.5583, 0.1245, 0.9145], ["O", 0.8736, 0.5576, 0.6274], ["O", 0.9443, 0.4562, 0.5574], ["O", 0.9774, 0.0697, 0.6848], ["O", 0.1516, 0.5017, 0.7351], ["N", 0.685, 0.2512, 0.8944], ["O", 0.0983, 0.6454, 0.4783], ["O", 0.7167, 0.4711, 0.5688], ["N", 0.818, 0.2348, 0.5993], ["N", 0.6179, 0.58, 0.643], ["Ta", 0.3661, 0.8776, 0.6717], ["O", 0.6759, 0.6415, 0.9883], ["O", 0.3532, 0.3919, 0.9659], ["O", 0.1126, 0.0763, 0.8991], ["N", 0.27, 0.2814, 0.5285], ["O", 0.0479, 0.8118, 0.571], ["Ta", 0.4964, 0.8173, 0.7533], ["O", 0.118, 0.1891, 0.6442], ["Ta", 0.8914, 0.9464, 0.673], ["O", 0.5315, 0.4397, 0.9105], ["O", 0.9791, 0.6828, 0.7412], ["O", 0.4929, 0.6495, 0.7507], ["Ta", 0.6611, 0.148, 0.5349], ["O", 0.4461, 0.8895, 0.7995], ["Ta", 0.1598, 0.942, 0.8803], ["O", 0.4676, 0.6455, 0.8419], ["O", 0.3544, 0.4331, 0.7634], ["O", 0.563, 0.1334, 0.6631], ["Ta", 0.3697, 0.3666, 0.9057], ["O", 0.4559, 0.9966, 0.9159], ["O", 0.1453, 0.3702, 0.5932], ["Ta", 0.2608, 0.1677, 0.6683], ["O", 0.7387, 0.99, 0.6786], ["O", 0.217, 0.9092, 0.9386], ["Ta", 0.8158, 0.5107, 0.5233], ["N", 0.573, 0.2417, 0.578], ["O", 0.2434, 0.6241, 0.7996], ["Ta", 0.7679, 0.7232, 0.9442], ["Ta", 0.6919, 0.3284, 0.7144], ["N", 0.7114, 0.0486, 0.9322], ["O", 0.0482, 0.1706, 0.5604], ["O", 0.5112, 0.6715, 0.5713], ["Ta", 0.9022, 0.1131, 0.5768], ["N", 0.1058, 0.6059, 0.6176], ["N", 0.7238, 0.0251, 0.766], ["O", 0.3841, 0.5402, 0.6736], ["O", 0.4514, 0.7517, 0.489], ["Ta", 0.0189, 0.7504, 0.5154], ["O", 0.0239, 0.231, 0.8575], ["O", 0.7595, 0.4307, 0.7521], ["Ta", 0.7591, 0.6554, 0.6434], ["N", 0.8871, 0.6547, 0.5217], ["O", 0.1948, 0.6006, 0.8961], ["O", 0.352, 0.7848, 0.9787], ["N", 0.1415, 0.6478, 0.9704], ["Ta", 0.8544, 0.9961, 0.7974], ["Ta", 0.2561, 0.7451, 0.9366], ["O", 0.413, 0.4735, 0.5913], ["O", 0.9844, 0.086, 0.7822], ["Ta", 0.4405, 0.5192, 0.7268]]}, "definitions": "The barrier for holes is the channel's valence edge less the insulator's, and that for electrons is the insulator's conduction edge less the channel's. By our own rule, the glass's valence edge passes over one filled level for every 20 anions, which in oxides usually puts it 0.2 to 0.7 eV under the highest, and with nitrogen can put it further. Its conduction edge passes over up to as many empty levels that are spread over fewer than ten atoms.", "run_times": ["r²SCAN and HSE06 on the channel's crystal in our DFT code (8 atoms): 28 s on 16 vCPUs (AMD EPYC).", "melt, quench and vibrations of the glass with PET-MAD, 6 runs (98 atoms): 875 to 1,927 s each on 4 vCPUs (AMD EPYC, Intel Xeon).", "r²SCAN relaxation of the glass in our DFT code, 6 runs (98 atoms): 231 to 606 s each on 16 vCPUs (AMD EPYC, Intel Xeon).", "levels of the glass in our DFT code, once with HSE06 and twice with dielectric-dependent PBE0, 6 runs (98 atoms): 158 to 317 s each on 16 vCPUs (AMD EPYC).", "melt and quench of the insulator on the channel with PET-MAD, 10 runs (236 atoms): 604 to 1,656 s each on 16 vCPUs (AMD EPYC, Intel Xeon).", "r²SCAN relaxation of the stack in our DFT code, 10 runs (236 atoms): 250 to 514 s each on 16 vCPUs (AMD EPYC, Intel Xeon)."]}